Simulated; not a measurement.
{"formula": "Ca6AuIn5", "space_group": "Cmmm", "property": "plasma frequency and Fermi velocity", "method": {"name": "r²SCAN", "program": "The DFT code and BoltzTraP2 26.3.1", "known_error": "In our tests on 28 metals, its plasma frequencies missed the measured ones by 13% in the median and were mostly too high, most of all in the magnets Fe and FeSn, at 1.7 and 2.6 times the measured."}, "notes": ["BoltzTraP2 interpolated the bands from 15334 irreducible k-points. The sums over the Fermi surface are at 300 K, without spin–orbit coupling. The plasma frequency is Drude's, unscreened. All electrons are taken to have one mean free path λ, which isn't calculated. Correlations that make electrons heavier are left out."], "structure": {"cell": {"a": 5.346, "b": 16.119, "c": 7.65}, "sites": [["Ca", "4k", 0, 0, 0.2374], ["Ca", "8n", 0, 0.3411, 0.2459], ["Au", "2b", 0.5, 0, 0], ["In", "2c", 0.5, 0, 0.5], ["In", "4i", 0, 0.1756, 0], ["In", "4j", 0, 0.1711, 0.5]], "relaxed_in": "r²SCAN", "starting_structure": "a calculated one from the Alexandria database"}, "values": {"plasma_frequency_eV": 5.08, "rms_fermi_velocity_1e5_m_per_s": 7.39, "resistivity_times_mean_free_path_1e-16_ohm_m2": 15.3, "lowest_plasma_frequency_eV": 4.87, "highest_plasma_frequency_eV": 5.21, "resistivity_times_mean_free_path_along_best_axis_1e-16_ohm_m2": 14.4, "resistivity_times_mean_free_path_along_worst_axis_1e-16_ohm_m2": 16.5}, "ground_state": {"method": "r²SCAN", "program": "dft", "energy_above_hull_meV_per_atom": 24, "magnetic_order": "none"}, "notes_on_the_results": {"notes": ["The plasma frequency is 5.21 eV along a, 5.14 along b and 4.87 along c, with a root mean square of 5.08. On their own k-mesh, these sums have 0.50 states per eV and atom at the Fermi level.", "The resistivity times λ is 14.4 × 10⁻¹⁶ Ω m² along a, 15.1 along b and 16.5 along c, with a harmonic mean of 15.3."]}, "run_times": {"this_property": ["r²SCAN single point with band energies, 24 runs (12 atoms, 144 k-points): from 12 s (bands at 50 k-points) to 80 s (bands at 1,828 k-points) on 16 vCPUs, summing to 19 min.", "BoltzTraP2, band interpolation and Boltzmann transport, 5 runs (12 atoms, 8 bands): from 6 s (50 irreducible k-points) to 25 s (1,881 irreducible k-points) on 4 vCPUs (AMD EPYC), summing to 59 s.", "BoltzTraP2, band interpolation and Boltzmann transport, 2 runs (12 atoms, 8 bands): 2.2 min (5,484 irreducible k-points) and 16 min (15,334 irreducible k-points) on 32 vCPUs (AMD EPYC).", "Together these used 15 vCPU-hours."]}}